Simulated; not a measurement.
{"formula": "Tl2MnPaS4", "space_group": "P2/m", "property": "magnetic ground state among collinear orders", "method": {"name": "r²SCAN", "program": "dft", "known_error": "On compounds of Ce, Yb and the actinides in our tests, it told rightly whether a magnet has a net moment or is an antiferromagnet in 29 of 41, and gave moments to 30 of 43 that have no magnetic order. Its competing phases and elements may have used any of our builds. Put on one zero, their energies agreed within 0.13 meV per atom in nine of ten, but about one magnetic run in fifty ended in another state."}, "notes": ["The moments are spins alone, and a site's is that within a sphere whose radius is about 0.4 of its atom's shortest bond.", "A label such as S1 counts that element's sites, in the structure's order.", "The values with spin–orbit coupling rest on a further run, with no atom moved and the spins started along c. All the others leave it out.", "Few compounds of Pa have been made, so a missing competing phase is likelier than usual.", "A partly filled 5f shell has several states in r²SCAN, and a calculation can end in one that is up to 0.1 eV per atom above the lowest, with another gap and another ranking of the magnetic orders.", "The moments on protactinium are the spins alone, without the orbital moment, which opposes the spin and is usually as large or larger. The real moments on protactinium, and their order, may be quite different, or they may vanish.", "Plain r²SCAN's moments in the antiferromagnetic metals that we tested were about right where the measured ones are large, but 1 to 2 μB too high where those are about 2 μB or less. Plain r²SCAN also gives moments, small or large, to many metals that have no magnetic order.", "r²SCAN puts the filled 5f levels of protactinium too high and the empty ones too low, which can close a gap.", "Without a U, r²SCAN can turn an insulating sulfide or selenide with moments into a metal, as r²SCAN did GaV₄S₈ in our tests, though most such metals had no gap in HSE06 either."], "caution": "Some of these results are doubtful; see the notes after them.", "values": {"magnetic_order": "antiferromagnetic", "kind_of_order_is_decided_in_this_method": true, "net_moment_μB_per_formula_unit": 0.0, "site_moments_μB": {"Mn": [4.35, -4.35], "Pa": [0.56, -0.56], "S1": [0.03, -0.03, 0.0], "S2": [0.05, -0.05, 0.03, -0.03]}, "with_spin_orbit": {"sizes_of_spin_moments_μB": {"Mn": 4.34, "Pa": 0.45}}, "without_it_on_the_same_k_points": {"sizes_of_spin_moments_μB": {"Mn": 4.34, "Pa": 0.56}}, "list_of_orders": [{"order": "the ground state's order (spins opposed in half of the Mn–Pa pairs at 3.81 Å, none of the Mn–Mn pairs at 3.90 Å and none at 7.82 Å)", "energy_meV_per_magnetic_atom": -6.9}, {"order": "spins opposed in half of the Mn–Pa pairs at 3.81 Å, none of the Mn–Mn pairs at 3.90 Å and all at 7.82 Å", "energy_meV_per_magnetic_atom": -3.5}, {"order": "spins opposed in none of the Mn–Pa pairs at 3.81 Å, none of the Mn–Mn pairs at 3.90 Å and all at 7.82 Å", "energy_meV_per_magnetic_atom": -3.1}, {"order": "parallel spins", "energy_meV_per_magnetic_atom": 0}, {"order": "spins opposed in all of the Mn–Pa pairs at 3.81 Å, none of the Mn–Mn pairs at 3.90 Å and all at 7.82 Å", "energy_meV_per_magnetic_atom": 1.9}, {"order": "Mn opposed to Pa (spins opposed in all of the Mn–Pa pairs at 3.81 Å, none of the Mn–Mn pairs at 3.90 Å and none at 7.82 Å)", "energy_meV_per_magnetic_atom": 2.6}]}, "structure": {"cell": {"a": 6.543, "b": 3.904, "c": 7.82, "beta": 91.91}, "sites": [["Tl", "1a", 0, 0, 0], ["Tl", "1e", 0.5, 0.5, 0], ["Mn", "1c", 0, 0, 0.5], ["Pa", "1h", 0.5, 0.5, 0.5], ["S", "2m", 0.3345, 0, 0.6944], ["S", "2n", 0.1508, 0.5, 0.3157]], "relaxed_in": "r²SCAN", "starting_structure": "a calculated one from the Alexandria database"}, "ground_state": {"method": "r²SCAN", "program": "dft", "energy_above_hull_meV_per_atom": 69}, "notes_on_the_results": {"notes": ["By their coarse meshes of k-points, the list's energies can be several meV off.", "Spins are opposed in half of the Mn–Pa pairs at 3.81 Å and in none of the Mn–Mn pairs at 3.90 Å. The spins form (100) layers 3.3 Å apart, two up and two down.", "This is the lowest state found from ten collinear starts. The list's distances and energies, per Mn or Pa atom, are from rougher runs with fewer k-points, on the structure relaxed from parallel spins. With the two compared states relaxed and with the full k-points, this state lies 4.6 meV per Mn or Pa atom below parallel spins. The list leaves out further states, from +44 up.", "Spin–orbit coupling takes the ground state's density of states at the Fermi level from 0.21 to 0.30 per eV per atom."]}}